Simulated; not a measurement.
{"material": "V₂C on ZnTe(110)", "family": "metallic compounds on III–V and II–VI semiconductors", "design": {"semiconductor": "ZnTe", "face": "(110)", "contact": "V2C"}, "name": "V₂C on ZnTe(110)", "semiconductor": "ZnTe", "semiconductor_face": "(110)", "contact": "V2C", "contact_structure": "relaxed from COD 1533881", "contact_space_group": "Pbcn", "spin": "none, so any magnetic order is left out", "terminating_element": null, "segregated_element": null, "method": "Periodic cells of alternating semiconductor and contact, each with two interfaces and its own orientation of the contact, which takes the strain. The learned potential PET-MAD chose each cell's endings and arrangement. Our DFT code then relaxed all but the semiconductor's middle in r²SCAN (PAW, 480 eV). A barrier joins r²SCAN's Fermi level to the bulk's HSE06 band edges through the electrostatic potential in that middle, with spin–orbit coupling in the valence edge. It and the interface energy are means of the cell's two interfaces. The interface energy is against the bulk semiconductor and the strained contact, whose strain energy is the learned potential's, at the chemical potentials given, which are in the middle of any range that is left free, and against the pure element for any added atoms. That with no reservoir has each cell at the potentials that favour it least, of those that the two crystals allow. A relaxation has settled once its forces are under 0.12 eV/Å and the next step promises under 0.03 eV, or once they are under 0.35 eV/Å and two steps have gained under 0.03 eV.", "check_against_measurements": {"summary": "This method failed its comparison with measurements on such contacts. Against 47 published barriers of cleanly laid contacts on III–V crystals, nearly all pure metals and two on an antimony-covered face, it was 0.30 eV off (root mean square), and 0.19 eV too low on average. The difference between two contacts on one crystal was 0.22 eV off, which is worse than the 0.17 eV of predicting none, though the difference between two semiconductors under one metal did beat that. These compounds, the ordered alloys and interface energies are unchecked. So these values are this method's, and aren't known to be a real contact's.", "properties": {}}, "notes": ["every interface is clean and at 0 K; the search lets the outer 3 to 4 Å of each crystal mix, which for a reactive metal can take up most or all of the contact, as that may be only 11 Å thick", "the search is short and can miss the lowest arrangement, and the barriers have no image lowering or band bending", "the k-mesh is shifted to leave out the zone's centre, so states at a band's very edge aren't sampled; a negative barrier means that the Fermi level lies in the band, and its size is rough", "VASP supplied the band edges' small steps from the k-mesh to the true extrema, and the spin–orbit shift", "the comparison with measurements above has no II–VI crystal; in a separate one, electron barriers on ZnS, ZnTe and CdTe were nearly 0.4 eV too low"], "caution": "Some of these results are doubtful; see the notes after them.", "electron_barrier_eV": 0.88, "hole_barrier_eV": 1.08, "hse06_band_gap_eV": 1.96, "interface_energy_J_per_m2": 1.51, "interface_energy_with_no_reservoir_J_per_m2": 2.17, "values_are": "means over the cells", "cells_without_a_result": 0, "barrier_standard_error_eV": 0.09, "barrier_standard_error_is": "from these cells' scatter", "chemical_potentials_against_the_elements_eV": {"Zn": -0.57, "Te": -0.57, "V": -0.45, "C": -0.9}, "cells": [{"contact_face": "(110)", "contact_strains_percent": [-0.2, -3.3], "area_angstrom2": 105.8, "formula": "C36Te53V83Zn48", "electron_barrier_eV": 1.06, "hole_barrier_eV": 0.9, "interface_energy_J_per_m2": 1.65, "rough_electron_barriers_at_the_semiconductors_upper_and_lower_faces_from_the_field_in_its_middle_eV": [1.26, 0.85], "k_mesh": [4, 2, 1], "largest_force_eV_per_angstrom": 0.164, "relaxation_settled": true, "thickest_mixed_layer_angstrom": 0.0, "contact_atoms": 119, "contact_atoms_over_3.6_angstrom_from_the_semiconductors": 72, "structure_from_the_learned_potential": {"lattice_angstrom": [[8.647, 0.0, 0.0], [0.0, 12.229, 0.0], [-1.363, -1.699, 40.363]], "species": ["V", "V", "V", "V", "V", "V", "C", "C", "C", "C", "C", "C", "C", "V", "V", "C", "C", "C", "C", "V", "V", "C", "V", "V", "V", "V", "V", "V", "V", "V", "V", "V", "V", "V", "V", "V", "Zn", "Zn", "Te", "Te", "Te", "Te", "Te", "Te", "Te", "Te", "Te", "Zn", "Zn", "Zn", "Zn", "Zn", "Zn", "Zn", "Te", "Te", "Te", "Te", "Zn", "Te", "Te", "Te", "Te", "Zn", "Zn", "Zn", "Zn", "Te", "Te", "Te", "Te", "Zn", "Zn", "Zn", "Zn", "Te", "Te", "Te", "Te", "Zn", "Zn", "Zn", "Zn", "Te", "Te", "Te", "Te", "Zn", "Zn", "Zn", "Zn", "Te", "Te", "Te", "Te", "Zn", "Zn", "Zn", "Zn", "Te", "Te", "Te", "Te", "Zn", "Zn", "Zn", "Zn", "Zn", "Te", "Zn", "Zn", "Te", "Te", "Te", "Zn", "Te", "Zn", "Zn", "Zn", "Te", "Te", "Zn", "Te", "Zn", "Zn", "Te", "Zn", "Te", "Te", "Te", "Te", "Te", "Te", "Te", "Zn", "Zn", "Zn", "V", "V", "V", "V", "V", "V", "V", "V", "V", "V", "V", "C", "V", "V", "V", "C", "V", "C", "V", "C", "C", "V", "C", "C", "C", "C", "C", "C", "V", "C", "V", "V", "V", "V", "V", "V", "V", "V", "V", "V", "V", "V", "V", "V", "V", "V", "V", "V", "V", "V", "V", "V", "V", "C", "C", "C", "C", "C", "C", "C", "C", "C", "C", "C", "C", "V", "V", "V", "V", "V", "V", "V", "V", "V", "V", "V", "V", "V", "V", "V", "V", "V", "V"], "cartesian_positions_angstrom": [[4.494, 6.868, -16.512], [8.394, 7.47, -16.49], [2.606, 3.401, -16.5], [5.515, 11.536, -16.501], [1.613, 10.949, -16.467], [7.392, 2.78, -16.463], [6.436, 1.041, -16.474], [3.556, 11.224, -16.466], [3.536, 5.137, -16.478], [6.44, 7.145, -16.448], [0.67, 9.207, -16.438], [0.672, 3.062, -16.394], [4.088, 2.449, -15.605], [5.019, 4.174, -15.593], [3.142, 0.718, -15.58], [4.093, 8.576, -15.536], [1.204, 6.511, -15.511], [6.974, 4.491, -15.51], [6.996, 10.592, -15.516], [6.029, 8.852, -15.518], [2.137, 8.233, -15.504], [1.202, 0.422, -15.477], [7.892, 0.106, -15.485], [0.259, 4.763, -15.46], [5.62, 1.546, -14.722], [2.786, 5.616, -14.677], [6.685, 6.279, -14.658], [3.788, 10.375, -14.66], [8.581, 9.702, -14.649], [0.94, 2.176, -14.519], [5.995, 10.93, -13.84], [6.928, 3.432, -13.831], [4.15, 7.584, -13.827], [0.315, 6.971, -13.813], [3.372, 2.875, -13.821], [1.287, 11.732, -13.74], [3.93, 0.234, -13.132], [0.896, 4.406, -13.009], [4.829, 5.037, -12.969], [7.452, 0.88, -12.879], [2.015, 9.136, -12.879], [6.752, 8.413, -12.852], [2.054, 1.628, -11.882], [8.611, 4.678, -10.055], [4.393, 10.866, -9.917], [0.035, 10.838, -9.838], [4.215, 4.673, -9.648], [2.078, 3.167, -9.523], [6.436, 3.441, -9.292], [2.221, 9.599, -9.279], [6.528, 9.554, -9.263], [0.014, 6.066, -7.653], [4.332, 12.21, -7.608], [0.015, 12.192, -7.577], [2.152, 7.644, -7.58], [6.49, 7.606, -7.569], [6.507, 1.517, -7.564], [2.151, 1.499, -7.534], [4.298, 6.124, -7.512], [0.0, 10.701, -5.405], [0.0, 4.586, -5.405], [4.324, 10.701, -5.405], [4.324, 4.586, -5.405], [2.162, 3.057, -5.405], [2.162, 9.172, -5.405], [6.486, 3.057, -5.405], [6.486, 9.172, -5.405], [2.162, 1.529, -3.243], [2.162, 7.643, -3.243], [6.486, 1.529, -3.243], [6.486, 7.643, -3.243], [4.324, 6.115, -3.243], [4.324, 0.0, -3.243], [0.0, 6.115, -3.243], [0.0, 0.0, -3.243], [4.324, 4.586, -1.081], [4.324, 10.701, -1.081], [0.0, 4.586, -1.081], [0.0, 10.701, -1.081], [6.486, 9.172, -1.081], [6.486, 3.057, -1.081], [2.162, 9.172, -1.081], [2.162, 3.057, -1.081], [6.486, 7.643, 1.081], [6.486, 1.529, 1.081], [2.162, 7.643, 1.081], [2.162, 1.529, 1.081], [0.0, 0.0, 1.081], [0.0, 6.115, 1.081], [4.324, 0.0, 1.081], [4.324, 6.115, 1.081], [0.0, 10.701, 3.243], [0.0, 4.586, 3.243], [4.324, 10.701, 3.243], [4.324, 4.586, 3.243], [2.162, 3.057, 3.243], [2.162, 9.172, 3.243], [6.486, 3.057, 3.243], [6.486, 9.172, 3.243], [2.162, 1.529, 5.405], [2.162, 7.643, 5.405], [6.486, 1.529, 5.405], [6.486, 7.643, 5.405], [4.324, 6.115, 5.405], [4.324, 0.0, 5.405], [0.0, 6.115, 5.405], [0.0, 0.0, 5.405], [6.447, 3.108, 7.498], [4.3, 4.621, 7.533], [6.499, 9.205, 7.525], [2.168, 3.07, 7.538], [0.037, 10.686, 7.588], [4.315, 10.685, 7.609], [8.637, 4.594, 7.609], [2.177, 9.08, 7.638], [6.424, 1.444, 9.565], [4.218, 6.231, 9.634], [8.648, 0.084, 9.659], [0.131, 6.26, 9.689], [2.21, 1.458, 9.676], [6.484, 7.692, 9.696], [4.298, 12.08, 9.885], [2.175, 7.804, 9.915], [6.662, 3.206, 11.407], [6.418, 9.58, 11.512], [4.536, 4.593, 11.644], [2.465, 3.105, 11.651], [0.233, 4.493, 11.876], [3.982, 10.61, 12.182], [8.11, 11.536, 12.213], [8.133, 8.138, 13.269], [2.674, 1.715, 14.088], [3.737, 6.735, 14.15], [6.558, 2.449, 14.15], [0.942, 10.599, 14.219], [5.676, 10.049, 14.242], [8.463, 5.734, 14.287], [3.497, 11.434, 14.942], [7.427, 12.171, 14.969], [6.252, 7.413, 15.028], [1.531, 7.947, 15.049], [0.545, 3.392, 15.079], [7.681, 9.263, 15.822], [4.805, 1.134, 15.82], [0.939, 0.509, 15.864], [1.995, 5.242, 15.88], [3.829, 8.744, 15.899], [6.623, 4.517, 15.953], [3.583, 4.35, 16.664], [1.567, 10.171, 16.666], [5.49, 10.773, 16.659], [2.586, 2.685, 16.682], [6.368, 6.342, 16.697], [8.349, 6.626, 16.712], [6.39, 0.27, 16.691], [4.407, 6.114, 16.725], [0.601, 8.405, 16.721], [3.51, 10.492, 16.715], [7.344, 2.003, 16.737], [0.633, 2.287, 16.738], [4.055, 1.683, 17.602], [6.933, 9.813, 17.64], [4.042, 7.824, 17.658], [1.193, 5.737, 17.664], [1.162, 11.866, 17.651], [7.855, 11.543, 17.657], [6.924, 3.705, 17.694], [0.235, 4.004, 17.682], [3.103, 12.166, 17.667], [5.994, 8.069, 17.681], [2.079, 7.493, 17.707], [4.948, 3.416, 17.735], [2.72, 4.836, 18.534], [5.592, 0.755, 18.498], [8.472, 8.907, 18.508], [6.585, 5.486, 18.54], [0.821, 1.395, 18.528], [3.704, 9.576, 18.522], [3.186, 2.129, 19.416], [6.073, 10.28, 19.436], [0.304, 6.202, 19.45], [7.068, 2.757, 19.462], [1.298, 10.911, 19.44], [4.19, 6.841, 19.447], [6.675, 7.672, 20.3], [0.903, 3.592, 20.301], [3.791, 11.75, 20.278], [4.803, 4.199, 20.308], [7.687, 0.118, 20.301], [1.921, 8.273, 20.296], [5.73, 5.93, 20.332], [8.611, 1.849, 20.33], [2.846, 10.007, 20.318], [2.845, 3.885, 20.322], [5.731, 12.041, 20.308], [8.613, 7.963, 20.322], [0.504, 5.293, 21.248], [3.386, 1.219, 21.218], [6.27, 9.368, 21.243], [6.272, 3.246, 21.252], [0.499, 11.404, 21.253], [3.392, 7.328, 21.242], [5.328, 1.507, 21.257], [8.21, 9.662, 21.27], [2.444, 5.589, 21.267], [7.196, 4.979, 21.275], [1.429, 0.902, 21.269], [4.315, 9.061, 21.265], [4.936, 6.419, 22.118], [7.813, 2.334, 22.134], [2.044, 10.493, 22.108], [0.162, 7.052, 22.123], [3.034, 2.97, 22.095], [5.93, 11.127, 22.106], [5.43, 3.689, 23.051], [8.302, 11.849, 23.082], [2.528, 7.77, 23.038], [0.622, 4.34, 23.051], [3.539, 0.261, 23.008], [6.409, 8.414, 23.051]]}, "structure_relaxed_in_r2scan": {"lattice_angstrom": [[8.647, 0.0, 0.0], [0.0, 12.229, 0.0], [-1.377, -1.733, 40.426]], "species": ["V", "V", "V", "V", "V", "V", "C", "C", "C", "C", "C", "C", "C", "V", "V", "C", "C", "C", "C", "V", "V", "C", "V", "V", "V", "V", "V", "V", "V", "V", "V", "V", "V", "V", "V", "V", "Zn", "Zn", "Te", "Te", "Te", "Te", "Te", "Te", "Te", "Te", "Te", "Zn", "Zn", "Zn", "Zn", "Zn", "Zn", "Zn", "Te", "Te", "Te", "Te", "Zn", "Te", "Te", "Te", "Te", "Zn", "Zn", "Zn", "Zn", "Te", "Te", "Te", "Te", "Zn", "Zn", "Zn", "Zn", "Te", "Te", "Te", "Te", "Zn", "Zn", "Zn", "Zn", "Te", "Te", "Te", "Te", "Zn", "Zn", "Zn", "Zn", "Te", "Te", "Te", "Te", "Zn", "Zn", "Zn", "Zn", "Te", "Te", "Te", "Te", "Zn", "Zn", "Zn", "Zn", "Zn", "Te", "Zn", "Zn", "Te", "Te", "Te", "Zn", "Te", "Zn", "Zn", "Zn", "Te", "Te", "Zn", "Te", "Zn", "Zn", "Te", "Zn", "Te", "Te", "Te", "Te", "Te", "Te", "Te", "Zn", "Zn", "Zn", "V", "V", "V", "V", "V", "V", "V", "V", "V", "V", "V", "C", "V", "V", "V", "C", "V", "C", "V", "C", "C", "V", "C", "C", "C", "C", "C", "C", "V", "C", "V", "V", "V", "V", "V", "V", "V", "V", "V", "V", "V", "V", "V", "V", "V", "V", "V", "V", "V", "V", "V", "V", "V", "C", "C", "C", "C", "C", "C", "C", "C", "C", "C", "C", "C", "V", "V", "V", "V", "V", "V", "V", "V", "V", "V", "V", "V", "V", "V", "V", "V", "V", "V"], "cartesian_positions_angstrom": [[4.482, 6.893, -16.542], [8.402, 7.485, -16.532], [2.611, 3.417, -16.583], [5.531, 11.533, -16.541], [1.616, 10.973, -16.552], [7.38, 2.8, -16.518], [6.434, 1.047, -16.521], [3.561, 11.233, -16.54], [3.518, 5.157, -16.537], [6.431, 7.164, -16.501], [0.68, 9.221, -16.511], [0.659, 3.087, -16.446], [4.093, 2.471, -15.685], [5.026, 4.204, -15.644], [3.159, 0.736, -15.656], [4.106, 8.617, -15.583], [1.209, 6.524, -15.577], [6.978, 4.518, -15.562], [7.036, 10.608, -15.557], [6.037, 8.874, -15.536], [2.148, 8.251, -15.522], [1.217, 0.454, -15.557], [7.914, 0.131, -15.536], [0.241, 4.78, -15.501], [5.608, 1.571, -14.784], [2.762, 5.629, -14.748], [6.645, 6.3, -14.737], [3.778, 10.406, -14.74], [8.627, 9.698, -14.734], [0.931, 2.214, -14.594], [6.003, 10.915, -13.919], [6.887, 3.428, -13.9], [4.038, 7.541, -13.92], [0.285, 7.042, -13.913], [3.444, 2.862, -13.878], [1.413, 11.82, -13.833], [4.028, 0.252, -13.171], [0.919, 4.46, -13.092], [4.81, 5.048, -13.005], [7.457, 0.934, -12.95], [2.033, 9.243, -12.925], [6.766, 8.439, -12.916], [2.105, 1.619, -11.944], [8.634, 4.656, -10.018], [4.373, 10.85, -9.89], [0.01, 10.818, -9.848], [4.222, 4.647, -9.66], [2.09, 3.12, -9.56], [6.457, 3.456, -9.248], [2.199, 9.596, -9.254], [6.506, 9.56, -9.212], [0.011, 6.038, -7.678], [4.32, 12.203, -7.616], [0.013, 12.178, -7.6], [2.142, 7.631, -7.566], [6.491, 7.589, -7.55], [6.504, 1.5, -7.549], [2.148, 1.489, -7.528], [4.29, 6.11, -7.533], [0.0, 10.701, -5.405], [0.0, 4.586, -5.405], [4.324, 10.701, -5.405], [4.324, 4.586, -5.405], [2.162, 3.057, -5.405], [2.162, 9.172, -5.405], [6.486, 3.057, -5.405], [6.486, 9.172, -5.405], [2.162, 1.529, -3.243], [2.162, 7.643, -3.243], [6.486, 1.529, -3.243], [6.486, 7.643, -3.243], [4.324, 6.115, -3.243], [4.324, 0.0, -3.243], [0.0, 6.115, -3.243], [0.0, 0.0, -3.243], [4.324, 4.586, -1.081], [4.324, 10.701, -1.081], [0.0, 4.586, -1.081], [0.0, 10.701, -1.081], [6.486, 9.172, -1.081], [6.486, 3.057, -1.081], [2.162, 9.172, -1.081], [2.162, 3.057, -1.081], [6.486, 7.643, 1.081], [6.486, 1.529, 1.081], [2.162, 7.643, 1.081], [2.162, 1.529, 1.081], [0.0, 0.0, 1.081], [0.0, 6.115, 1.081], [4.324, 0.0, 1.081], [4.324, 6.115, 1.081], [0.0, 10.701, 3.243], [0.0, 4.586, 3.243], [4.324, 10.701, 3.243], [4.324, 4.586, 3.243], [2.162, 3.057, 3.243], [2.162, 9.172, 3.243], [6.486, 3.057, 3.243], [6.486, 9.172, 3.243], [2.162, 1.529, 5.405], [2.162, 7.643, 5.405], [6.486, 1.529, 5.405], [6.486, 7.643, 5.405], [4.324, 6.115, 5.405], [4.324, 0.0, 5.405], [0.0, 6.115, 5.405], [0.0, 0.0, 5.405], [6.453, 3.113, 7.509], [4.313, 4.634, 7.54], [6.501, 9.209, 7.537], [2.176, 3.089, 7.542], [0.054, 10.676, 7.571], [4.326, 10.694, 7.607], [8.642, 4.609, 7.612], [2.201, 9.081, 7.642], [6.459, 1.435, 9.563], [4.224, 6.244, 9.662], [8.693, 0.085, 9.638], [0.128, 6.283, 9.705], [2.249, 1.466, 9.662], [6.485, 7.734, 9.72], [4.335, 12.077, 9.921], [2.181, 7.824, 9.916], [6.691, 3.23, 11.376], [6.467, 9.644, 11.552], [4.553, 4.597, 11.662], [2.469, 3.112, 11.655], [0.244, 4.526, 11.868], [4.007, 10.623, 12.212], [8.19, 11.562, 12.217], [8.132, 8.121, 13.241], [2.671, 1.743, 14.102], [3.704, 6.747, 14.168], [6.55, 2.385, 14.122], [0.918, 10.561, 14.225], [5.67, 10.064, 14.261], [8.442, 5.748, 14.248], [3.448, 11.461, 14.962], [7.442, 12.171, 14.988], [6.283, 7.41, 15.075], [1.504, 7.953, 15.064], [0.434, 3.477, 15.183], [7.671, 9.26, 15.853], [4.78, 1.165, 15.845], [0.963, 0.492, 15.879], [1.987, 5.294, 15.918], [3.824, 8.744, 15.913], [6.652, 4.442, 15.955], [3.552, 4.357, 16.664], [1.55, 10.186, 16.644], [5.458, 10.753, 16.645], [2.569, 2.698, 16.672], [6.371, 6.292, 16.692], [8.344, 6.614, 16.704], [6.342, 0.251, 16.668], [4.415, 6.096, 16.742], [0.591, 8.408, 16.728], [3.481, 10.486, 16.712], [7.326, 1.97, 16.713], [0.63, 2.27, 16.736], [4.043, 1.691, 17.604], [6.93, 9.818, 17.637], [4.052, 7.835, 17.654], [1.194, 5.747, 17.676], [1.157, 11.87, 17.658], [7.838, 11.554, 17.644], [6.925, 3.687, 17.701], [0.24, 3.984, 17.696], [3.097, 12.171, 17.689], [6.012, 8.046, 17.673], [2.073, 7.511, 17.71], [4.934, 3.423, 17.72], [2.724, 4.86, 18.571], [5.595, 0.747, 18.515], [8.484, 8.913, 18.525], [6.592, 5.49, 18.537], [0.813, 1.41, 18.54], [3.717, 9.598, 18.533], [3.181, 2.122, 19.41], [6.066, 10.26, 19.424], [0.292, 6.191, 19.44], [7.04, 2.734, 19.448], [1.271, 10.894, 19.43], [4.181, 6.827, 19.43], [6.657, 7.665, 20.29], [0.884, 3.586, 20.294], [3.772, 11.746, 20.27], [4.795, 4.183, 20.299], [7.675, 0.096, 20.285], [1.918, 8.244, 20.278], [5.715, 5.914, 20.336], [8.586, 1.833, 20.337], [2.822, 9.99, 20.321], [2.828, 3.874, 20.331], [5.71, 12.021, 20.315], [8.597, 7.95, 20.327], [0.503, 5.294, 21.244], [3.388, 1.221, 21.215], [6.277, 9.366, 21.241], [6.272, 3.245, 21.252], [0.501, 11.404, 21.243], [3.405, 7.327, 21.235], [5.331, 1.494, 21.282], [8.215, 9.646, 21.289], [2.444, 5.58, 21.289], [7.185, 4.98, 21.292], [1.42, 0.908, 21.279], [4.309, 9.074, 21.28], [4.94, 6.421, 22.145], [7.807, 2.323, 22.153], [2.043, 10.489, 22.12], [0.159, 7.052, 22.138], [3.04, 2.973, 22.115], [5.943, 11.124, 22.13], [5.405, 3.654, 23.047], [8.28, 11.831, 23.058], [2.514, 7.733, 23.029], [0.576, 4.322, 23.036], [3.521, 0.232, 22.991], [6.374, 8.398, 23.044]]}}, {"contact_face": "(101)", "contact_strains_percent": [6.6, -3.7], "area_angstrom2": 79.3, "formula": "C30Te38V64Zn33", "electron_barrier_eV": 1.01, "hole_barrier_eV": 0.95, "interface_energy_J_per_m2": 1.37, "rough_electron_barriers_at_the_semiconductors_upper_and_lower_faces_from_the_field_in_its_middle_eV": [0.94, 1.08], "k_mesh": [4, 2, 1], "largest_force_eV_per_angstrom": 0.103, "relaxation_settled": true, "thickest_mixed_layer_angstrom": 0.0, "contact_atoms": 94, "contact_atoms_over_3.6_angstrom_from_the_semiconductors": 57, "structure_from_the_learned_potential": {"lattice_angstrom": [[0.0, 6.115, 0.0], [-12.971, 0.0, 0.0], [5.414, 1.622, 39.393]], "species": ["V", "V", "V", "V", "C", "C", "C", "C", "V", "V", "V", "V", "V", "V", "V", "V", "V", "V", "C", "C", "V", "V", "Zn", "Te", "Te", "Te", "Te", "Te", "Te", "Te", "Zn", "Zn", "Zn", "Zn", "Zn", "Zn", "Te", "Te", "Te", "Te", "Te", "Te", "Zn", "Zn", "Zn", "Te", "Te", "Te", "Zn", "Zn", "Zn", "Te", "Te", "Te", "Zn", "Zn", "Zn", "Te", "Te", "Te", "Zn", "Zn", "Zn", "Te", "Te", "Te", "Zn", "Zn", "Zn", "Te", "Te", "Te", "Zn", "Zn", "Zn", "Te", "Te", "Zn", "Zn", "Te", "Zn", "Zn", "Zn", "Zn", "Te", "Te", "Te", "Te", "Te", "Te", "Te", "Zn", "Zn", "V", "V", "V", "V", "C", "C", "V", "V", "V", "V", "V", "V", "V", "V", "C", "C", "C", "C", "C", "C", "V", "V", "V", "V", "V", "V", "V", "V", "C", "C", "C", "C", "V", "V", "V", "V", "V", "V", "V", "V", "C", "C", "C", "C", "V", "V", "V", "V", "V", "V", "V", "V", "C", "C", "C", "C", "V", "V", "V", "V", "V", "V", "V", "V", "C", "C", "C", "C", "V", "V", "V", "V"], "cartesian_positions_angstrom": [[-11.681, 4.762, -15.501], [-5.148, 4.761, -15.491], [-11.545, 1.748, -15.439], [-5.031, 1.756, -15.419], [-10.254, 0.109, -15.251], [-3.751, 0.118, -15.2], [-6.963, 1.655, -15.171], [-0.493, 1.658, -15.142], [-8.911, 1.636, -15.051], [-2.432, 1.648, -14.991], [-8.769, 4.808, -14.96], [-2.255, 4.818, -14.944], [-6.849, 3.234, -13.818], [-6.792, 0.122, -13.794], [-0.395, 3.246, -13.794], [-0.361, 0.108, -13.771], [-10.584, 3.304, -13.644], [-4.069, 3.319, -13.608], [-5.532, 4.69, -13.474], [-12.044, 4.698, -13.473], [-10.675, 6.125, -13.381], [-4.094, 6.027, -13.305], [-8.632, 4.738, -12.362], [-8.739, 1.637, -12.299], [-2.229, 1.697, -12.211], [-5.573, 1.752, -11.872], [-11.958, 1.795, -11.817], [-4.273, 4.762, -9.929], [-0.063, 4.802, -9.819], [-8.649, 4.454, -9.692], [-6.314, 3.169, -9.525], [-11.02, 3.214, -9.474], [-2.154, 3.349, -9.412], [-4.302, 6.067, -7.607], [-8.642, 6.116, -7.589], [-0.027, 6.092, -7.558], [-2.175, 1.534, -7.556], [-6.456, 1.487, -7.544], [-10.828, 1.489, -7.537], [0.0, 4.586, -5.405], [-8.647, 4.586, -5.405], [-4.324, 4.586, -5.405], [-10.809, 3.057, -5.405], [-6.486, 3.057, -5.405], [-2.162, 3.057, -5.405], [-10.809, 1.529, -3.243], [-6.486, 1.529, -3.243], [-2.162, 1.529, -3.243], [-8.647, 0.0, -3.243], [-4.324, 0.0, -3.243], [0.0, 0.0, -3.243], [-8.647, 4.586, -1.081], [-4.324, 4.586, -1.081], [0.0, 4.586, -1.081], [-6.486, 3.057, -1.081], [-2.162, 3.057, -1.081], [-10.809, 3.057, -1.081], [-6.486, 1.529, 1.081], [-2.162, 1.529, 1.081], [-10.809, 1.529, 1.081], [-4.324, 0.0, 1.081], [0.0, 0.0, 1.081], [-8.647, 0.0, 1.081], [-4.324, 4.586, 3.243], [0.0, 4.586, 3.243], [-8.647, 4.586, 3.243], [-2.162, 3.057, 3.243], [-10.809, 3.057, 3.243], [-6.486, 3.057, 3.243], [-2.162, 1.529, 5.405], [-10.809, 1.529, 5.405], [-6.486, 1.529, 5.405], [0.0, 0.0, 5.405], [-8.647, 0.0, 5.405], [-4.324, 0.0, 5.405], [-4.308, 4.548, 7.523], [-8.687, 4.549, 7.559], [-2.107, 3.039, 7.555], [-6.494, 3.058, 7.568], [-12.949, 4.586, 7.591], [-10.85, 2.991, 7.661], [-4.326, 0.444, 9.138], [-8.637, 0.378, 9.259], [-0.082, 0.086, 9.651], [-2.148, 1.666, 9.766], [-6.489, 1.68, 9.796], [-10.85, 1.549, 9.996], [-0.637, 4.886, 12.212], [-6.641, 4.838, 12.301], [-10.277, 4.831, 12.768], [-3.999, 1.779, 12.868], [-10.421, 1.786, 12.936], [-3.997, 4.856, 13.162], [-1.944, 3.24, 13.93], [-8.301, 3.248, 13.916], [-8.309, 0.32, 13.945], [-1.953, 0.346, 13.973], [-0.604, 1.792, 14.059], [-7.038, 1.781, 14.116], [-12.331, 3.326, 14.327], [-12.335, 0.26, 14.356], [-5.787, 3.256, 14.499], [-5.798, 0.304, 14.523], [-10.177, 4.865, 15.534], [-10.297, 1.746, 15.584], [-3.776, 1.745, 15.658], [-3.682, 4.872, 15.714], [-8.984, 3.27, 15.724], [-2.476, 3.269, 15.775], [-12.118, 4.859, 15.758], [-8.859, 0.261, 15.823], [-5.628, 4.845, 15.846], [-2.343, 0.274, 15.881], [-1.068, 4.75, 16.115], [-1.016, 1.821, 16.115], [-7.553, 1.815, 16.131], [-7.57, 4.746, 16.148], [-5.539, 0.279, 17.271], [-12.016, 0.272, 17.224], [-5.461, 3.37, 17.275], [-11.929, 3.391, 17.204], [-4.168, 1.761, 17.573], [-10.668, 1.764, 17.517], [-0.822, 3.291, 17.621], [-7.334, 3.281, 17.64], [-2.81, 3.307, 17.777], [-9.32, 3.308, 17.744], [-2.76, 0.277, 17.822], [-9.273, 0.275, 17.782], [-0.815, 1.721, 18.923], [-7.321, 1.712, 18.928], [-0.766, 4.788, 18.954], [-7.27, 4.787, 18.966], [-12.418, 0.238, 19.18], [-5.941, 0.232, 19.208], [-2.694, 4.836, 19.212], [-9.196, 4.844, 19.191], [-11.116, 4.78, 19.43], [-4.626, 4.775, 19.443], [-11.054, 1.723, 19.457], [-4.572, 1.715, 19.492], [-2.613, 0.291, 20.587], [-9.118, 0.294, 20.584], [-2.565, 3.341, 20.624], [-9.06, 3.339, 20.604], [-1.241, 1.773, 20.858], [-7.743, 1.774, 20.861], [-10.979, 3.29, 20.865], [-4.494, 3.294, 20.873], [-12.901, 3.349, 21.109], [-6.426, 3.349, 21.107], [-12.846, 0.28, 21.118], [-6.382, 0.277, 21.128], [-10.908, 1.718, 22.257], [-4.421, 1.707, 22.235], [-10.837, 4.774, 22.339], [-4.36, 4.773, 22.343], [-9.519, 0.239, 22.506], [-3.027, 0.232, 22.497], [-12.774, 4.84, 22.509], [-6.306, 4.835, 22.508], [-8.232, 4.767, 22.826], [-1.728, 4.77, 22.819], [-8.152, 1.741, 22.816], [-1.648, 1.73, 22.811]]}, "structure_relaxed_in_r2scan": {"lattice_angstrom": [[0.0, 6.115, 0.0], [-12.971, 0.0, 0.0], [5.474, 1.657, 39.378]], "species": ["V", "V", "V", "V", "C", "C", "C", "C", "V", "V", "V", "V", "V", "V", "V", "V", "V", "V", "C", "C", "V", "V", "Zn", "Te", "Te", "Te", "Te", "Te", "Te", "Te", "Zn", "Zn", "Zn", "Zn", "Zn", "Zn", "Te", "Te", "Te", "Te", "Te", "Te", "Zn", "Zn", "Zn", "Te", "Te", "Te", "Zn", "Zn", "Zn", "Te", "Te", "Te", "Zn", "Zn", "Zn", "Te", "Te", "Te", "Zn", "Zn", "Zn", "Te", "Te", "Te", "Zn", "Zn", "Zn", "Te", "Te", "Te", "Zn", "Zn", "Zn", "Te", "Te", "Zn", "Zn", "Te", "Zn", "Zn", "Zn", "Zn", "Te", "Te", "Te", "Te", "Te", "Te", "Te", "Zn", "Zn", "V", "V", "V", "V", "C", "C", "V", "V", "V", "V", "V", "V", "V", "V", "C", "C", "C", "C", "C", "C", "V", "V", "V", "V", "V", "V", "V", "V", "C", "C", "C", "C", "V", "V", "V", "V", "V", "V", "V", "V", "C", "C", "C", "C", "V", "V", "V", "V", "V", "V", "V", "V", "C", "C", "C", "C", "V", "V", "V", "V", "V", "V", "V", "V", "C", "C", "C", "C", "V", "V", "V", "V"], "cartesian_positions_angstrom": [[-11.674, 4.73, -15.531], [-5.15, 4.752, -15.527], [-11.55, 1.716, -15.455], [-5.038, 1.742, -15.439], [-10.252, 0.078, -15.254], [-3.738, 0.096, -15.251], [-6.972, 1.667, -15.173], [-0.498, 1.644, -15.17], [-8.932, 1.644, -15.074], [-2.452, 1.673, -15.081], [-8.784, 4.777, -14.963], [-2.276, 4.766, -14.978], [-6.82, 3.28, -13.821], [-6.732, 0.152, -13.801], [-0.402, 3.253, -13.824], [-0.362, 0.07, -13.828], [-10.573, 3.276, -13.623], [-4.035, 3.296, -13.615], [-5.51, 4.687, -13.494], [-12.057, 4.661, -13.504], [-10.782, 6.125, -13.41], [-4.136, 6.066, -13.375], [-8.666, 4.794, -12.38], [-8.755, 1.541, -12.338], [-2.233, 1.713, -12.315], [-5.587, 1.774, -11.887], [-11.99, 1.793, -11.825], [-4.262, 4.759, -9.881], [-0.051, 4.794, -9.802], [-8.621, 4.454, -9.736], [-6.304, 3.16, -9.548], [-10.984, 3.235, -9.491], [-2.146, 3.41, -9.29], [-4.31, 6.071, -7.608], [-8.631, 6.102, -7.621], [-0.006, 6.098, -7.568], [-2.167, 1.518, -7.532], [-6.456, 1.494, -7.542], [-10.81, 1.496, -7.548], [0.0, 4.586, -5.405], [-8.647, 4.586, -5.405], [-4.324, 4.586, -5.405], [-10.809, 3.057, -5.405], [-6.486, 3.057, -5.405], [-2.162, 3.057, -5.405], [-10.809, 1.529, -3.243], [-6.486, 1.529, -3.243], [-2.162, 1.529, -3.243], [-8.647, 0.0, -3.243], [-4.324, 0.0, -3.243], [0.0, 0.0, -3.243], [-8.647, 4.586, -1.081], [-4.324, 4.586, -1.081], [0.0, 4.586, -1.081], [-6.486, 3.057, -1.081], [-2.162, 3.057, -1.081], [-10.809, 3.057, -1.081], [-6.486, 1.529, 1.081], [-2.162, 1.529, 1.081], [-10.809, 1.529, 1.081], [-4.324, 0.0, 1.081], [0.0, 0.0, 1.081], [-8.647, 0.0, 1.081], [-4.324, 4.586, 3.243], [0.0, 4.586, 3.243], [-8.647, 4.586, 3.243], [-2.162, 3.057, 3.243], [-10.809, 3.057, 3.243], [-6.486, 3.057, 3.243], [-2.162, 1.529, 5.405], [-10.809, 1.529, 5.405], [-6.486, 1.529, 5.405], [0.0, 0.0, 5.405], [-8.647, 0.0, 5.405], [-4.324, 0.0, 5.405], [-4.316, 4.548, 7.526], [-8.694, 4.534, 7.553], [-2.108, 3.038, 7.561], [-6.5, 3.049, 7.586], [-12.952, 4.583, 7.595], [-10.865, 2.966, 7.696], [-4.341, 0.444, 9.144], [-8.649, 0.364, 9.253], [-0.095, 0.077, 9.672], [-2.155, 1.663, 9.756], [-6.512, 1.677, 9.809], [-10.852, 1.523, 10.003], [-0.638, 4.922, 12.327], [-6.631, 4.847, 12.395], [-10.257, 4.711, 12.742], [-4.047, 1.765, 12.836], [-10.395, 1.803, 12.941], [-3.983, 4.888, 13.166], [-2.035, 3.219, 13.944], [-8.263, 3.251, 13.913], [-8.306, 0.319, 13.928], [-2.024, 0.395, 13.998], [-0.653, 1.832, 14.095], [-7.043, 1.779, 14.126], [-12.365, 3.387, 14.282], [-12.39, 0.316, 14.396], [-5.739, 3.228, 14.515], [-5.791, 0.318, 14.567], [-10.186, 4.84, 15.479], [-10.296, 1.743, 15.574], [-3.804, 1.766, 15.666], [-3.685, 4.868, 15.76], [-8.994, 3.254, 15.703], [-2.488, 3.264, 15.794], [-12.135, 4.877, 15.724], [-8.883, 0.257, 15.794], [-5.638, 4.841, 15.848], [-2.369, 0.294, 15.9], [-1.087, 4.762, 16.103], [-1.048, 1.815, 16.122], [-7.563, 1.795, 16.123], [-7.588, 4.756, 16.109], [-5.569, 0.307, 17.254], [-12.072, 0.302, 17.19], [-5.47, 3.39, 17.272], [-11.932, 3.428, 17.185], [-4.188, 1.763, 17.584], [-10.686, 1.756, 17.485], [-0.821, 3.314, 17.604], [-7.348, 3.284, 17.608], [-2.83, 3.327, 17.782], [-9.341, 3.323, 17.718], [-2.75, 0.297, 17.84], [-9.275, 0.263, 17.762], [-0.825, 1.723, 18.899], [-7.346, 1.693, 18.89], [-0.74, 4.776, 18.95], [-7.249, 4.768, 18.94], [-12.415, 0.257, 19.159], [-5.95, 0.24, 19.194], [-2.683, 4.851, 19.215], [-9.192, 4.85, 19.166], [-11.127, 4.764, 19.396], [-4.634, 4.769, 19.427], [-11.024, 1.712, 19.437], [-4.565, 1.703, 19.501], [-2.6, 0.329, 20.568], [-9.108, 0.32, 20.54], [-2.524, 3.386, 20.626], [-9.016, 3.386, 20.589], [-1.214, 1.784, 20.85], [-7.722, 1.781, 20.838], [-10.957, 3.299, 20.827], [-4.469, 3.305, 20.854], [-12.895, 3.383, 21.091], [-6.419, 3.37, 21.087], [-12.795, 0.319, 21.12], [-6.34, 0.311, 21.135], [-10.88, 1.712, 22.194], [-4.392, 1.701, 22.203], [-10.782, 4.752, 22.295], [-4.302, 4.756, 22.321], [-9.476, 0.245, 22.463], [-2.983, 0.249, 22.484], [-12.732, 4.854, 22.49], [-6.262, 4.836, 22.492], [-8.206, 4.747, 22.759], [-1.703, 4.757, 22.775], [-8.098, 1.724, 22.791], [-1.586, 1.719, 22.809]]}}, {"contact_face": "(110)", "contact_strains_percent": [5.9, 2.6], "area_angstrom2": 79.3, "formula": "C24Te39V56Zn36", "electron_barrier_eV": 0.68, "hole_barrier_eV": 1.28, "interface_energy_J_per_m2": 1.53, "rough_electron_barriers_at_the_semiconductors_upper_and_lower_faces_from_the_field_in_its_middle_eV": [0.75, 0.61], "k_mesh": [4, 4, 1], "largest_force_eV_per_angstrom": 0.082, "relaxation_settled": true, "thickest_mixed_layer_angstrom": 0.0, "contact_atoms": 80, "contact_atoms_over_3.6_angstrom_from_the_semiconductors": 42, "structure_from_the_learned_potential": {"lattice_angstrom": [[4.324, 6.115, 0.0], [-8.647, 6.115, 0.0], [1.643, 0.515, 38.578]], "species": ["V", "V", "C", "C", "C", "V", "V", "C", "V", "V", "V", "V", "C", "C", "C", "C", "V", "V", "V", "V", "V", "V", "V", "V", "Zn", "Te", "Te", "Te", "Te", "Zn", "Te", "Te", "Zn", "Zn", "Te", "Zn", "Te", "Zn", "Zn", "Te", "Te", "Te", "Te", "Zn", "Zn", "Zn", "Te", "Te", "Te", "Zn", "Zn", "Zn", "Te", "Te", "Te", "Zn", "Zn", "Zn", "Te", "Te", "Te", "Zn", "Zn", "Zn", "Te", "Te", "Te", "Zn", "Zn", "Zn", "Te", "Te", "Te", "Zn", "Zn", "Zn", "Zn", "Zn", "Zn", "Te", "Te", "Te", "Te", "Te", "Zn", "Zn", "Te", "Zn", "Zn", "Zn", "Zn", "Te", "Te", "Te", "Te", "Te", "Te", "Zn", "Zn", "V", "V", "V", "V", "V", "V", "V", "V", "C", "C", "C", "V", "C", "V", "V", "V", "C", "V", "V", "C", "C", "V", "C", "V", "V", "V", "V", "V", "V", "V", "V", "V", "V", "V", "V", "V", "C", "C", "C", "C", "C", "C", "C", "C", "V", "V", "V", "V", "V", "V", "V", "V", "V", "V", "V", "V"], "cartesian_positions_angstrom": [[0.621, 8.328, -15.039], [-4.377, 7.259, -14.978], [-1.863, 3.189, -15.02], [-6.196, 6.265, -14.988], [0.275, 6.289, -14.997], [-0.051, 4.23, -14.951], [-3.679, 11.372, -14.935], [-4.039, 9.306, -14.929], [-2.964, 4.75, -14.205], [2.141, 5.806, -14.18], [-7.289, 7.873, -14.169], [-2.21, 8.794, -14.122], [-0.411, 0.754, -14.136], [-2.588, 6.764, -14.12], [-4.76, 3.724, -14.112], [1.808, 3.781, -14.096], [-5.715, 5.353, -13.333], [-0.693, 6.539, -13.28], [-1.359, 2.395, -13.291], [-5.009, 9.636, -13.236], [0.6, 4.011, -12.557], [-4.441, 11.963, -12.482], [-3.73, 6.481, -12.468], [-3.996, 3.048, -12.414], [-1.829, 4.592, -11.932], [-6.313, 7.504, -11.682], [1.583, 6.702, -11.671], [-2.048, 8.245, -11.485], [-4.215, 4.884, -9.982], [-2.339, 2.841, -9.943], [-4.389, 10.84, -9.819], [-0.077, 4.263, -9.632], [-6.404, 9.159, -9.524], [-2.122, 9.666, -9.281], [2.078, 7.65, -7.627], [0.02, 6.042, -7.6], [-2.083, 7.684, -7.556], [4.246, 6.147, -7.54], [-4.23, 6.155, -7.513], [-6.462, 7.556, -7.497], [-4.324, 4.586, -5.405], [-4.324, 10.701, -5.405], [0.0, 4.586, -5.405], [-2.162, 9.172, -5.405], [-6.486, 9.172, -5.405], [-2.162, 3.057, -5.405], [-2.162, 7.643, -3.243], [-6.486, 7.643, -3.243], [-2.162, 1.529, -3.243], [-4.324, 6.115, -3.243], [-8.647, 6.115, -3.243], [0.0, 6.115, -3.243], [-4.324, 4.586, -1.081], [-4.324, 10.701, -1.081], [0.0, 4.586, -1.081], [-2.162, 9.172, -1.081], [-6.486, 9.172, -1.081], [-2.162, 3.057, -1.081], [-2.162, 7.643, 1.081], [-6.486, 7.643, 1.081], [-2.162, 1.529, 1.081], [-4.324, 6.115, 1.081], [-8.647, 6.115, 1.081], [0.0, 6.115, 1.081], [-4.324, 4.586, 3.243], [-4.324, 10.701, 3.243], [0.0, 4.586, 3.243], [-2.162, 9.172, 3.243], [-6.486, 9.172, 3.243], [-2.162, 3.057, 3.243], [-2.162, 7.643, 5.405], [-6.486, 7.643, 5.405], [-2.162, 1.529, 5.405], [-4.324, 6.115, 5.405], [-8.647, 6.115, 5.405], [0.0, 6.115, 5.405], [-2.163, 3.107, 7.473], [-2.131, 9.18, 7.544], [-6.51, 9.156, 7.549], [-4.332, 10.661, 7.583], [0.002, 4.601, 7.606], [-4.318, 4.632, 7.618], [2.176, 7.611, 9.567], [-6.556, 7.598, 9.722], [-4.309, 6.227, 9.746], [-4.348, 12.146, 9.755], [-2.108, 7.686, 9.753], [0.007, 6.106, 9.786], [-2.209, 3.292, 11.433], [-1.975, 9.321, 11.786], [2.095, 3.009, 11.822], [-4.334, 10.542, 11.965], [-4.25, 4.847, 12.02], [0.013, 4.66, 12.08], [2.102, 7.575, 13.385], [-6.358, 7.461, 14.101], [-1.377, 8.147, 14.166], [3.182, 5.302, 14.359], [-1.98, 4.376, 14.371], [0.356, 5.994, 14.875], [-4.564, 5.178, 14.991], [-4.061, 9.29, 15.114], [-0.243, 1.889, 15.129], [-3.261, 2.338, 15.774], [-2.695, 6.455, 15.826], [1.721, 3.465, 15.831], [-7.588, 5.459, 15.844], [0.775, 5.114, 16.592], [-5.726, 5.112, 16.614], [-3.558, 8.14, 16.655], [-1.778, 9.216, 16.661], [-1.426, 2.041, 16.672], [-5.337, 7.15, 16.674], [2.58, 6.111, 16.717], [-0.995, 4.072, 16.72], [0.052, 8.702, 17.489], [-3.914, 4.632, 17.489], [-4.589, 9.726, 17.506], [-6.421, 8.725, 17.528], [-2.092, 5.656, 17.528], [-0.275, 6.649, 17.495], [-4.217, 11.771, 17.555], [0.411, 1.594, 17.552], [1.23, 4.218, 18.355], [-3.062, 7.269, 18.379], [-2.441, 2.206, 18.358], [-6.698, 5.268, 18.376], [3.389, 5.847, 19.277], [-0.942, 8.898, 19.261], [-5.895, 7.834, 19.269], [-1.583, 4.776, 19.264], [0.592, 6.466, 20.087], [-3.714, 9.524, 20.121], [-0.069, 2.35, 20.093], [-4.391, 5.41, 20.102], [0.268, 4.398, 20.111], [-4.056, 7.46, 20.127], [2.414, 7.458, 20.112], [-1.897, 10.515, 20.133], [-4.74, 11.082, 20.997], [-0.422, 8.028, 20.99], [-6.902, 8.024, 20.981], [-2.588, 4.966, 20.983], [-7.244, 5.961, 21.013], [-2.923, 2.9, 21.0], [2.079, 3.957, 20.995], [-2.253, 7.016, 21.027], [2.921, 6.578, 21.836], [-1.392, 9.641, 21.864], [-0.74, 4.587, 21.816], [-5.063, 7.647, 21.846], [0.744, 2.111, 22.72], [-3.573, 5.145, 22.735], [-4.219, 10.223, 22.754], [0.073, 7.15, 22.742]]}, "structure_relaxed_in_r2scan": {"lattice_angstrom": [[4.324, 6.115, 0.0], [-8.647, 6.115, 0.0], [1.732, 0.559, 38.546]], "species": ["V", "V", "C", "C", "C", "V", "V", "C", "V", "V", "V", "V", "C", "C", "C", "C", "V", "V", "V", "V", "V", "V", "V", "V", "Zn", "Te", "Te", "Te", "Te", "Zn", "Te", "Te", "Zn", "Zn", "Te", "Zn", "Te", "Zn", "Zn", "Te", "Te", "Te", "Te", "Zn", "Zn", "Zn", "Te", "Te", "Te", "Zn", "Zn", "Zn", "Te", "Te", "Te", "Zn", "Zn", "Zn", "Te", "Te", "Te", "Zn", "Zn", "Zn", "Te", "Te", "Te", "Zn", "Zn", "Zn", "Te", "Te", "Te", "Zn", "Zn", "Zn", "Zn", "Zn", "Zn", "Te", "Te", "Te", "Te", "Te", "Zn", "Zn", "Te", "Zn", "Zn", "Zn", "Zn", "Te", "Te", "Te", "Te", "Te", "Te", "Zn", "Zn", "V", "V", "V", "V", "V", "V", "V", "V", "C", "C", "C", "V", "C", "V", "V", "V", "C", "V", "V", "C", "C", "V", "C", "V", "V", "V", "V", "V", "V", "V", "V", "V", "V", "V", "V", "V", "C", "C", "C", "C", "C", "C", "C", "C", "V", "V", "V", "V", "V", "V", "V", "V", "V", "V", "V", "V"], "cartesian_positions_angstrom": [[0.588, 8.325, -15.026], [-4.429, 7.249, -14.99], [-1.905, 3.175, -15.018], [-6.247, 6.245, -14.981], [0.226, 6.287, -14.982], [-0.089, 4.22, -14.961], [-3.739, 11.38, -14.93], [-4.11, 9.302, -14.925], [-2.982, 4.783, -14.201], [2.101, 5.81, -14.144], [-7.331, 7.875, -14.146], [-2.274, 8.841, -14.092], [-0.466, 0.765, -14.125], [-2.615, 6.796, -14.121], [-4.788, 3.733, -14.107], [1.752, 3.774, -14.089], [-5.745, 5.348, -13.333], [-0.735, 6.541, -13.266], [-1.467, 2.405, -13.285], [-5.085, 9.573, -13.255], [0.512, 4.06, -12.568], [-4.426, 11.895, -12.533], [-3.728, 6.466, -12.455], [-4.013, 3.067, -12.411], [-1.866, 4.614, -11.921], [-6.269, 7.506, -11.688], [1.567, 6.712, -11.658], [-2.045, 8.232, -11.48], [-4.166, 4.892, -9.928], [-2.263, 2.884, -9.984], [-4.358, 10.836, -9.851], [-0.005, 4.245, -9.611], [-6.339, 9.139, -9.503], [-2.079, 9.681, -9.3], [2.107, 7.663, -7.632], [0.058, 6.039, -7.622], [-2.047, 7.697, -7.545], [4.261, 6.143, -7.592], [-4.178, 6.16, -7.519], [-6.428, 7.535, -7.467], [-4.324, 4.586, -5.405], [-4.324, 10.701, -5.405], [0.0, 4.586, -5.405], [-2.162, 9.172, -5.405], [-6.486, 9.172, -5.405], [-2.162, 3.057, -5.405], [-2.162, 7.643, -3.243], [-6.486, 7.643, -3.243], [-2.162, 1.529, -3.243], [-4.324, 6.115, -3.243], [-8.647, 6.115, -3.243], [0.0, 6.115, -3.243], [-4.324, 4.586, -1.081], [-4.324, 10.701, -1.081], [0.0, 4.586, -1.081], [-2.162, 9.172, -1.081], [-6.486, 9.172, -1.081], [-2.162, 3.057, -1.081], [-2.162, 7.643, 1.081], [-6.486, 7.643, 1.081], [-2.162, 1.529, 1.081], [-4.324, 6.115, 1.081], [-8.647, 6.115, 1.081], [0.0, 6.115, 1.081], [-4.324, 4.586, 3.243], [-4.324, 10.701, 3.243], [0.0, 4.586, 3.243], [-2.162, 9.172, 3.243], [-6.486, 9.172, 3.243], [-2.162, 3.057, 3.243], [-2.162, 7.643, 5.405], [-6.486, 7.643, 5.405], [-2.162, 1.529, 5.405], [-4.324, 6.115, 5.405], [-8.647, 6.115, 5.405], [0.0, 6.115, 5.405], [-2.159, 3.11, 7.488], [-2.135, 9.186, 7.564], [-6.522, 9.176, 7.553], [-4.335, 10.674, 7.577], [-0.003, 4.621, 7.596], [-4.316, 4.635, 7.6], [2.16, 7.653, 9.585], [-6.566, 7.603, 9.686], [-4.324, 6.223, 9.758], [-4.379, 12.162, 9.776], [-2.116, 7.681, 9.738], [0.012, 6.102, 9.831], [-2.224, 3.317, 11.505], [-2.002, 9.303, 11.807], [2.08, 3.069, 11.758], [-4.348, 10.57, 11.971], [-4.298, 4.848, 11.997], [-0.007, 4.67, 12.087], [2.113, 7.563, 13.4], [-6.417, 7.47, 14.1], [-1.425, 8.119, 14.19], [3.152, 5.248, 14.384], [-2.043, 4.309, 14.523], [0.392, 5.955, 14.89], [-4.572, 5.319, 14.947], [-4.109, 9.243, 15.164], [-0.263, 1.826, 15.164], [-3.279, 2.243, 15.801], [-2.688, 6.442, 15.85], [1.686, 3.456, 15.858], [-7.603, 5.436, 15.865], [0.751, 5.1, 16.618], [-5.72, 5.084, 16.575], [-3.566, 8.12, 16.692], [-1.807, 9.192, 16.67], [-1.436, 1.999, 16.707], [-5.366, 7.119, 16.665], [2.558, 6.059, 16.751], [-0.98, 4.013, 16.814], [0.041, 8.692, 17.496], [-3.927, 4.617, 17.492], [-4.612, 9.706, 17.522], [-6.441, 8.716, 17.544], [-2.1, 5.648, 17.549], [-0.285, 6.62, 17.544], [-4.2, 11.745, 17.572], [0.4, 1.568, 17.596], [1.256, 4.239, 18.369], [-3.038, 7.289, 18.396], [-2.447, 2.214, 18.373], [-6.659, 5.285, 18.368], [3.369, 5.854, 19.259], [-0.954, 8.902, 19.257], [-5.871, 7.806, 19.252], [-1.558, 4.743, 19.26], [0.604, 6.479, 20.085], [-3.703, 9.532, 20.113], [-0.054, 2.36, 20.088], [-4.37, 5.408, 20.08], [0.285, 4.411, 20.133], [-4.035, 7.464, 20.139], [2.429, 7.472, 20.128], [-1.885, 10.522, 20.136], [-4.713, 11.103, 20.974], [-0.396, 8.056, 20.984], [-6.873, 8.051, 20.96], [-2.568, 4.992, 20.965], [-7.212, 5.984, 21.003], [-2.897, 2.922, 21.016], [2.102, 3.983, 20.998], [-2.221, 7.038, 21.034], [2.995, 6.609, 21.844], [-1.334, 9.677, 21.87], [-0.731, 4.648, 21.825], [-5.04, 7.706, 21.846], [0.754, 2.109, 22.7], [-3.564, 5.154, 22.713], [-4.204, 10.224, 22.726], [0.111, 7.149, 22.727]]}}, {"contact_face": "(001)", "contact_strains_percent": [6.6, -4.2], "area_angstrom2": 52.9, "formula": "C20Te29V48Zn23", "electron_barrier_eV": 0.77, "hole_barrier_eV": 1.19, "interface_energy_J_per_m2": 1.48, "rough_electron_barriers_at_the_semiconductors_upper_and_lower_faces_from_the_field_in_its_middle_eV": [0.94, 0.6], "k_mesh": [4, 4, 1], "largest_force_eV_per_angstrom": 0.095, "relaxation_settled": true, "thickest_mixed_layer_angstrom": 0.0, "contact_atoms": 68, "contact_atoms_over_3.6_angstrom_from_the_semiconductors": 48, "structure_from_the_learned_potential": {"lattice_angstrom": [[4.324, 6.115, 0.0], [-4.324, 6.115, 0.0], [1.187, -3.836, 45.105]], "species": ["V", "V", "V", "V", "V", "V", "V", "V", "C", "C", "C", "C", "V", "V", "V", "V", "V", "V", "V", "V", "Te", "Te", "Te", "Te", "Zn", "Te", "Te", "Zn", "Zn", "Zn", "Zn", "Te", "Te", "Te", "Te", "Zn", "Zn", "Te", "Te", "Zn", "Zn", "Te", "Te", "Zn", "Zn", "Te", "Te", "Zn", "Zn", "Te", "Te", "Zn", "Zn", "Te", "Te", "Zn", "Zn", "Zn", "Zn", "Te", "Te", "Te", "Te", "Zn", "Zn", "Zn", "Zn", "Te", "Te", "Te", "Te", "Te", "V", "V", "V", "V", "V", "V", "V", "V", "C", "C", "C", "C", "V", "V", "V", "V", "V", "V", "V", "V", "C", "C", "C", "C", "V", "V", "V", "V", "V", "V", "V", "V", "C", "C", "C", "C", "V", "V", "V", "V", "V", "V", "V", "V", "C", "C", "C", "C"], "cartesian_positions_angstrom": [[-1.26, 6.491, -18.215], [-1.182, 3.419, -18.213], [-1.194, 9.555, -18.178], [3.054, 6.482, -18.179], [0.881, 8.136, -17.456], [0.978, 5.071, -17.433], [-3.356, 5.072, -17.43], [0.888, 2.003, -17.426], [-2.308, 3.482, -16.595], [-0.148, 6.557, -16.579], [2.004, 3.502, -16.545], [-0.151, 0.412, -16.532], [-1.184, 4.971, -15.821], [-1.294, 8.029, -15.775], [3.037, 8.023, -15.756], [3.108, 4.978, -15.663], [0.735, 3.477, -15.076], [1.074, 6.697, -15.075], [0.799, 9.676, -15.081], [-3.227, 6.58, -15.027], [-1.916, 4.856, -13.286], [-0.331, 8.092, -13.274], [-0.313, 1.805, -13.216], [1.66, 4.983, -13.15], [-0.147, 11.246, -13.089], [0.003, 10.796, -9.932], [-0.006, 4.719, -9.835], [-2.151, 3.452, -9.233], [2.149, 3.461, -9.235], [0.002, 12.197, -7.624], [-0.002, 6.076, -7.584], [-2.16, 7.615, -7.554], [2.157, 7.608, -7.553], [0.0, 10.701, -5.405], [0.0, 4.586, -5.405], [2.162, 3.057, -5.405], [-2.162, 3.057, -5.405], [-2.162, 7.643, -3.243], [2.162, 7.643, -3.243], [-4.324, 6.115, -3.243], [0.0, 6.115, -3.243], [0.0, 10.701, -1.081], [0.0, 4.586, -1.081], [-2.162, 9.172, -1.081], [-2.162, 3.057, -1.081], [-2.162, 7.643, 1.081], [2.162, 7.643, 1.081], [-4.324, 6.115, 1.081], [0.0, 6.115, 1.081], [0.0, 10.701, 3.243], [0.0, 4.586, 3.243], [-2.162, 9.172, 3.243], [-2.162, 3.057, 3.243], [-2.162, 7.643, 5.405], [2.162, 7.643, 5.405], [-4.324, 6.115, 5.405], [0.0, 6.115, 5.405], [-2.155, 3.067, 7.547], [-2.154, 9.182, 7.549], [0.007, 10.714, 7.58], [0.005, 4.599, 7.586], [2.168, 7.623, 9.699], [-2.15, 7.635, 9.709], [-4.31, 6.098, 9.787], [0.005, 6.086, 9.806], [-2.146, 3.486, 11.362], [2.178, 3.489, 11.392], [0.024, 10.84, 12.044], [0.009, 4.71, 12.067], [2.232, 5.772, 15.375], [-2.362, 8.256, 15.419], [1.962, 9.389, 15.424], [0.153, 11.883, 17.014], [-0.148, 8.814, 17.063], [-0.157, 2.724, 17.069], [0.134, 5.773, 17.12], [2.129, 4.171, 17.591], [2.135, 7.348, 17.6], [-2.234, 7.229, 17.848], [-2.218, 4.274, 17.852], [3.225, 5.763, 18.505], [1.031, 2.714, 18.591], [1.032, 8.822, 18.593], [-1.107, 5.769, 18.623], [-0.085, 1.224, 19.429], [-0.016, 10.411, 19.424], [0.007, 4.279, 19.446], [-0.069, 7.358, 19.442], [2.071, 5.715, 20.127], [2.174, 8.757, 20.203], [-2.165, 8.771, 20.21], [-2.232, 5.705, 20.251], [-3.289, 7.282, 21.069], [1.053, 7.276, 21.062], [-1.134, 10.354, 21.045], [-1.108, 4.214, 21.086], [-0.069, 8.772, 21.921], [-0.07, 2.647, 21.934], [0.007, 5.711, 21.937], [-0.014, 11.821, 21.918], [-2.162, 7.328, 22.689], [2.16, 7.33, 22.687], [2.078, 4.276, 22.673], [-2.234, 4.272, 22.701], [1.045, 2.699, 23.555], [1.042, 8.812, 23.554], [-1.113, 5.755, 23.56], [3.198, 5.754, 23.545], [-0.076, 7.335, 24.422], [-0.076, 1.214, 24.42], [-0.005, 10.391, 24.411], [0.004, 4.274, 24.433], [-2.23, 5.709, 25.185], [2.088, 5.715, 25.178], [-2.163, 8.766, 25.177], [2.152, 8.768, 25.189], [-3.274, 7.279, 26.038], [1.035, 7.283, 26.048], [-1.118, 10.333, 26.033], [-1.121, 4.229, 26.05]]}, "structure_relaxed_in_r2scan": {"lattice_angstrom": [[4.324, 6.115, 0.0], [-4.324, 6.115, 0.0], [1.181, -3.841, 45.047]], "species": ["V", "V", "V", "V", "V", "V", "V", "V", "C", "C", "C", "C", "V", "V", "V", "V", "V", "V", "V", "V", "Te", "Te", "Te", "Te", "Zn", "Te", "Te", "Zn", "Zn", "Zn", "Zn", "Te", "Te", "Te", "Te", "Zn", "Zn", "Te", "Te", "Zn", "Zn", "Te", "Te", "Zn", "Zn", "Te", "Te", "Zn", "Zn", "Te", "Te", "Zn", "Zn", "Te", "Te", "Zn", "Zn", "Zn", "Zn", "Te", "Te", "Te", "Te", "Zn", "Zn", "Zn", "Zn", "Te", "Te", "Te", "Te", "Te", "V", "V", "V", "V", "V", "V", "V", "V", "C", "C", "C", "C", "V", "V", "V", "V", "V", "V", "V", "V", "C", "C", "C", "C", "V", "V", "V", "V", "V", "V", "V", "V", "C", "C", "C", "C", "V", "V", "V", "V", "V", "V", "V", "V", "C", "C", "C", "C"], "cartesian_positions_angstrom": [[-1.272, 6.487, -18.23], [-1.164, 3.416, -18.248], [-1.175, 9.557, -18.181], [3.049, 6.483, -18.201], [0.864, 8.172, -17.47], [1.015, 5.102, -17.428], [-3.322, 5.115, -17.424], [0.872, 2.041, -17.418], [-2.306, 3.489, -16.643], [-0.127, 6.554, -16.603], [1.999, 3.504, -16.534], [-0.14, 0.412, -16.555], [-1.195, 4.986, -15.871], [-1.278, 8.017, -15.816], [3.055, 8.052, -15.816], [3.085, 5.036, -15.694], [0.736, 3.423, -15.032], [1.105, 6.702, -15.087], [0.817, 9.611, -15.093], [-3.192, 6.58, -15.044], [-1.891, 4.851, -13.335], [-0.42, 8.14, -13.294], [-0.384, 1.772, -13.247], [1.639, 5.013, -13.134], [-0.143, 11.215, -13.144], [0.001, 10.789, -9.914], [-0.018, 4.708, -9.828], [-2.16, 3.435, -9.211], [2.145, 3.45, -9.228], [0.002, 12.177, -7.643], [-0.008, 6.061, -7.598], [-2.163, 7.609, -7.539], [2.157, 7.595, -7.532], [0.0, 10.701, -5.405], [0.0, 4.586, -5.405], [2.162, 3.057, -5.405], [-2.162, 3.057, -5.405], [-2.162, 7.643, -3.243], [2.162, 7.643, -3.243], [-4.324, 6.115, -3.243], [0.0, 6.115, -3.243], [0.0, 10.701, -1.081], [0.0, 4.586, -1.081], [-2.162, 9.172, -1.081], [-2.162, 3.057, -1.081], [-2.162, 7.643, 1.081], [2.162, 7.643, 1.081], [-4.324, 6.115, 1.081], [0.0, 6.115, 1.081], [0.0, 10.701, 3.243], [0.0, 4.586, 3.243], [-2.162, 9.172, 3.243], [-2.162, 3.057, 3.243], [-2.162, 7.643, 5.405], [2.162, 7.643, 5.405], [-4.324, 6.115, 5.405], [0.0, 6.115, 5.405], [-2.159, 3.063, 7.551], [-2.16, 9.178, 7.553], [0.003, 10.718, 7.579], [0.001, 4.604, 7.584], [2.163, 7.617, 9.691], [-2.161, 7.63, 9.703], [-4.319, 6.078, 9.809], [-0.003, 6.076, 9.821], [-2.158, 3.473, 11.365], [2.157, 3.483, 11.392], [0.008, 10.828, 12.048], [-0.009, 4.718, 12.067], [2.28, 5.785, 15.435], [-2.354, 8.328, 15.472], [1.94, 9.33, 15.482], [0.178, 11.856, 17.072], [-0.173, 8.793, 17.084], [-0.174, 2.681, 17.082], [0.164, 5.756, 17.133], [2.088, 4.215, 17.694], [2.114, 7.326, 17.697], [-2.228, 7.211, 17.87], [-2.238, 4.312, 17.88], [3.229, 5.762, 18.542], [1.033, 2.709, 18.594], [1.031, 8.81, 18.603], [-1.091, 5.758, 18.637], [-0.1, 1.242, 19.423], [0.008, 10.424, 19.419], [0.029, 4.302, 19.463], [-0.086, 7.364, 19.455], [2.074, 5.701, 20.177], [2.185, 8.758, 20.217], [-2.152, 8.751, 20.214], [-2.236, 5.705, 20.265], [-3.286, 7.287, 21.066], [1.055, 7.285, 21.066], [-1.124, 10.348, 21.046], [-1.109, 4.22, 21.086], [-0.088, 8.76, 21.902], [-0.088, 2.632, 21.912], [0.029, 5.698, 21.919], [0.015, 11.804, 21.896], [-2.139, 7.359, 22.687], [2.185, 7.364, 22.687], [2.064, 4.303, 22.672], [-2.25, 4.303, 22.7], [1.047, 2.711, 23.529], [1.046, 8.822, 23.529], [-1.111, 5.767, 23.537], [3.205, 5.766, 23.517], [-0.094, 7.362, 24.373], [-0.092, 1.242, 24.367], [0.02, 10.417, 24.355], [0.027, 4.302, 24.385], [-2.249, 5.69, 25.156], [2.068, 5.7, 25.142], [-2.14, 8.745, 25.145], [2.181, 8.752, 25.155], [-3.273, 7.285, 25.99], [1.04, 7.29, 26.001], [-1.118, 10.338, 25.972], [-1.12, 4.24, 26.007]]}}], "notes_on_the_results": {"notes": ["in cells 1, 2 and 4 the two interfaces together are rich in the semiconductor's anions, as the search could choose among a face's endings and add atoms; a real contact with fewer to draw on could have another barrier", "the search could add or remove atoms at the chemical potentials given, as if from a reservoir, and the interface energy includes what that gained; had the two crystals been their only source, with pure elements left over, the same cells would give 2.17 J/m², or less if those elements reacted in turn", "the calculated gap is 0.2 to 0.4 eV narrower than the measured one"]}, "run_times": ["structure search with the learned potential PET-MAD, 6 runs (120 to 233 atoms): 724 to 1,954 s each on 16 vCPUs (AMD EPYC).", "r²SCAN relaxation in our DFT code (220 atoms): 770 s on 60 vCPUs (Intel Xeon).", "r²SCAN single point in our DFT code (220 atoms): 870 s on 60 vCPUs (Intel Xeon).", "r²SCAN relaxation in our DFT code, 3 runs (120 to 165 atoms): 291 to 396 s each on 16 vCPUs (AMD EPYC, Intel Xeon).", "r²SCAN single point in our DFT code, 2 runs (120 to 165 atoms): 165 to 273 s each on 16 vCPUs (Intel Xeon).", "r²SCAN single point in our DFT code (155 atoms): 123 s on 60 vCPUs (AMD EPYC)."]}